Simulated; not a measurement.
{"property": "core-level binding energies and their shifts (XPS)", "surface": "hydroxylated wurtzite ZnO(0001), with 5.6 bridging OH per nm²", "species": "What this step leaves on the surface.", "step": "First ligand exchange, on hydroxylated wurtzite ZnO(0001), with 5.6 bridging OH per nm²: Sn(OMe)₄ monomer binds at O–H and loses OMe as MeOH", "equation": "O–H* + Sn(OMe)₄ → O–Sn(OMe)₃* + MeOH", "notation": "A star marks what is bound to the surface. OMe is methoxo. Sn(OMe)₄ arrives as a monomer. Such compounds can form dimers or chains, and the energies leave out what it takes to part those.", "molecules": ["Sn(OMe)₄, tetramethoxotin", "MeOH, methanol"], "structure_from": "r²SCAN+rVV10 in our DFT code relaxed it, after a search with a learned potential. In that functional the step's energy is -2.14 eV, where a negative one is downhill. That doesn't show that the step occurs, and the product may have lower forms.", "series": ["Core levels after a step on several surfaces: Sn(OMe)₄ monomer binds at X–H and loses OMe as MeOH, changing the surface", "Core levels after a step on hydroxylated wurtzite ZnO(0001), with 5.6 bridging OH per nm²: SnL₄ binds at O–H and loses L as HL, changing the ligand L"], "slab": "The slab was cut from the bulk crystal, with 4 bilayers, of which the lowest 2 are held. It has one OH for every two top Zn, at places that were sought with the learned potential PET-MAD and ranked in r²SCAN+rVV10. Its back has H on half of the O, which fills its bands. Here its cell has 57 O, 48 Zn, 20 H, Sn and 3 C in all, on 1.08 nm², which makes 0.92 of the added species per nm². The slab is undoped, so the field of the crystal's spontaneous polarisation isn't screened by carriers.", "definition": "A binding energy is the energy that takes one electron out of that atom's core shell, with the other electrons relaxed and the nuclei held, as in the main line of an X-ray photoelectron spectrum (XPS). It counts from the clean face's vacuum level, with the substrate's own lines held where they are on the clean face, as spectra are aligned in practice. A measured spectrum counts from the sample's Fermi level, and so lies several eV lower, so it's the distances between the lines here, the substrate's included, that compare with one. A shift is this line less the other, so that a positive one is a higher binding energy. Its initial-state part is the change in the depth of the shell's Kohn–Sham level without a hole, and its final-state part is the rest, which is negative where the hole is better screened. Satellites, multiplets and vibrations are left out.", "method": "Plane-wave PAW DFT in VASP 6.6.1, in r²SCAN, HSE06 and PBEsol, all on that one structure, with a cutoff of 450 eV, real-space projectors, Gaussian smearing of 0.05 eV, the Γ point, and the Coulomb kernel cut off across the vacuum. The PAW files are O, Zn, H, Sn_d and C. Each energy is the difference of two self-consistent total energies, with and without the hole (ΔSCF). The hole is spherical and has no spin, and the rest of the core is frozen. The runs have no spin. The electron leaves the slab. Our own classical correction turns the thin slab, with a hole in every cell, into a thick solid with one hole. It treats the hole as a charge in a layered dielectric (after Komsa and Pasquarello, Phys. Rev. Lett. 110, 095505, 2013), whose permittivity is the slab's own answer to a field in r²SCAN. With a hole the bands' fillings are held, with few or no empty bands, so VASP's warnings of too few bands and of their order are expected. The energy is minimised until a step gains under 3 meV, or for at most 16 steps (twice, if those still gain over 30), in PBEsol from the ground state's orbitals, and then in each other functional from the last one's. That aims at the state which grows out of the ground state, though where the hole pulls an empty level down, electrons can drift into it. Charges are Bader's, from critic2, and count the hole's own. They're only a rough guide to a shift, since a hole makes its atom's basin swell, and the border between two atoms of one element moves easily. So a species' gain of Bader electrons overstates what the hole draws from the slab, most of all where its atom is bonded to the surface. A bond here is a distance within about 0.4 Å of the sum of two covalent radii.", "scale": "The calculation gives only differences, so each functional is made to match one measured line of each element, which no shift depends on: Sn 3d5/2 at 484.9 eV from the Fermi level in white tin (as given by the X-Ray Data Booklet), with HSE06 made to match r²SCAN on SnMe4 gas instead; O 1s at 539.9 eV in H2O gas (as given by Ozaki et al., 2016); C 1s at 290.84 eV in CH4 gas (as given by Wang and Chong, 2025); Zn 2p3/2 at 1021.8 eV from the Fermi level in zinc (as given by the X-Ray Data Booklet), with HSE06 made to match r²SCAN on ZnMe2 gas instead. ", "known_errors": "Our lab check was on OH, water and small molecules on oxides, half of them on TiO₂. r²SCAN missed 14 measured shifts between two lines of one element in one sample by 0.30 eV on average, or 11% of their mean size (HSE06 by 0.31 eV and PBEsol by 0.29 eV), and by 1.1 at most, and had the right sign in 14 of the 14 of 0.2 eV or more. It missed 4 distances between lines of unlike elements by 0.34 eV on average, or 0.16% (HSE06 by 0.26 eV and PBEsol by 0.53 eV), and by 0.5 at most. That met our own marks. It had no case like this one, with such a species on this sort of substrate, so these values' errors may be larger. The scale of Sn and Zn is set in a metallic crystal, and carries over to other materials less well. On such scales r²SCAN's binding energies of gases were off from measurements by -0.1 to +0.1 eV for Sn, -1.2 to -0.3 eV for Ti, -1.1 to -0.3 eV for Cr, +0.3 to +0.4 eV for Fe and +0.2 to +0.9 eV for Co (at most 0.3%), and no other element was tested. A distance between such a line and another element's has that error too, and shifts between like compounds should be surer. On the molecules by which we chose the PAW files, r²SCAN's shifts differed on average from those of all-electron PySCF, whose whole core relaxes, by 0.03 eV for Sn (1%; 5 molecules; 0.17 eV in the final-state part alone), 0.03 eV for O (2%; 8 molecules; 0.05 eV in the final-state part alone), 0.05 eV for C (1%; 10 molecules; 0.03 eV in the final-state part alone) and 0.14 eV for Zn (6%; 3 molecules; 0.29 eV in the final-state part alone). In tests on a few insulators and semiconductors, a line moved by 0.03 eV on average and 0.16 at most with the holes twice as far apart, at the same coverage (21 holes, in PBEsol); by 0.03 eV on average and 0.10 at most with a thicker slab (9 holes, in PBEsol); by 0.01 eV on average and 0.08 at most with a finer k-mesh (15 holes, in PBEsol); by 0.03 eV on average and 0.13 at most with a cutoff of 600 eV and exact projectors (9 holes, in r²SCAN). Between our thin slabs of one compound, the distance of the substrate's own lines from each other varies by up to about 0.4 eV (0.7 in SrTiO₃). No shift of a surface species from a free molecule was checked against measurements, and such a one also has the error of the face's vacuum level. The lines are for this coverage, and include the field of the species in the other cells. In three PBEsol tests outside metals, a quarter of the coverage moved a line by 0.14 to 0.37 eV, or 14 to 27% of the species' change to the vacuum level. A line also depends on its structure: bonds 0.02 Å shorter moved one molecule's Hf 4f by 0.22 eV.", "doubts_on_the_structure": ["Each line's atom is described by its bonds in the structure that was used."], "substrate": {"about": "Its own lines are of a hole on one atom near the clean slab's middle, which is only 5 Å under its outermost atoms, moved by their initial-state shifts to the mean of that element's atoms there.", "doubt": "This polar slab has a field of its own, which tilted the inner levels by about 0.14 eV a bilayer in a PBEsol test of one ending. That lowers the top's lines against the substrate's own by roughly 0.2 eV, which isn't taken out, and can be most of a shift.", "binding_energy_eV": {"Zn 2p3/2": {"r²SCAN": 1024.07, "HSE06": 1024.06, "PBEsol": 1024.09}, "O 1s": {"r²SCAN": 533.28, "HSE06": 533.11, "PBEsol": 533.52}}, "standard_deviation_of_those_atoms'_levels_in_r²SCAN_eV": {"Zn": 0.13, "O": 0.07}, "electronic_permittivity_in_the_slab's_middle_in_r²SCAN": 4.6, "change_of_the_vacuum_level_from_the_clean_face's_in_r²SCAN_eV": 1.05}, "lines": [{"line": "Sn 3d5/2", "atom": "Sn1", "which_is": "Sn in C3H9O3Sn, bonded to 3 O, and to 2 O of the surface", "atoms_like_it_with_itself": 1, "bond_lengths_ang": {"O": [1.97, 2.04, 2.08], "surface O": [1.95, 2.09]}, "height_over_the_clean_face's_outermost_heavy_atom_ang": 1.4, "binding_energy_eV": {"r²SCAN": 489.66, "HSE06": 489.84, "PBEsol": 489.43}, "shifts": [{"from": "free Sn(OMe)4's Sn bonded to 4 O", "eV": {"r²SCAN": -3.18, "HSE06": -3.17, "PBEsol": -3.22}, "initial-state_part_in_r²SCAN_eV": -1.88, "final-state_part_in_r²SCAN_eV": -1.3}], "in_r²SCAN": {"bader_charge_without_and_with_the_hole_e": [2.44, 2.71], "species'_gain_of_bader_electrons_with_the_hole": 0.38, "correction_for_the_hole's_images_already_included_eV": 3.29}}, {"line": "O 1s", "atom": "O2", "which_is": "O in C3H9O3Sn, bonded to C and Sn, and to Zn of the surface", "atoms_like_it_with_itself": 1, "bond_lengths_ang": {"C": [1.41], "Sn": [2.08], "surface Zn": [2.01]}, "height_over_the_clean_face's_outermost_heavy_atom_ang": 0.7, "binding_energy_eV": {"r²SCAN": 534.9, "HSE06": 534.88, "PBEsol": 534.95}, "shifts": [{"from": "the substrate's own line", "eV": {"r²SCAN": 1.63, "HSE06": 1.76, "PBEsol": 1.43}, "initial-state_part_in_r²SCAN_eV": 0.71, "final-state_part_in_r²SCAN_eV": 0.92}, {"from": "free Sn(OMe)4's O bonded to C and Sn", "eV": {"r²SCAN": -2.48, "HSE06": -2.53, "PBEsol": -2.53}, "initial-state_part_in_r²SCAN_eV": -1.24, "final-state_part_in_r²SCAN_eV": -1.24}], "in_r²SCAN": {"bader_charge_without_and_with_the_hole_e": [-1.22, -0.73], "species'_gain_of_bader_electrons_with_the_hole": 0.25, "correction_for_the_hole's_images_already_included_eV": 3.21}}, {"line": "C 1s", "atom": "C3", "which_is": "C in C3H9O3Sn, bonded to 3 H and O", "atoms_like_it_with_itself": 3, "bond_lengths_ang": {"H": [1.1, 1.1, 1.1], "O": [1.4]}, "height_over_the_clean_face's_outermost_heavy_atom_ang": 2.0, "binding_energy_eV": {"r²SCAN": 289.5, "HSE06": 289.56, "PBEsol": 289.38}, "shifts": [{"from": "free Sn(OMe)4's C bonded to 3 H and O", "eV": {"r²SCAN": -2.58, "HSE06": -2.55, "PBEsol": -2.65}, "initial-state_part_in_r²SCAN_eV": -1.26, "final-state_part_in_r²SCAN_eV": -1.32}], "in_r²SCAN": {"bader_charge_without_and_with_the_hole_e": [0.61, -0.55], "species'_gain_of_bader_electrons_with_the_hole": 0.15, "range_of_the_like_atoms'_initial-state_shifts_from_this_one_eV": [-0.24, 0.2], "correction_for_the_hole's_images_already_included_eV": 3.39}}, {"line": "O 1s", "atom": "O4", "which_is": "O in C3H9O3Sn, bonded to C and Sn", "atoms_like_it_with_itself": 2, "bond_lengths_ang": {"C": [1.4], "Sn": [2.04]}, "height_over_the_clean_face's_outermost_heavy_atom_ang": 1.7, "binding_energy_eV": {"r²SCAN": 534.26, "HSE06": 534.26, "PBEsol": 534.31}, "shifts": [{"from": "the substrate's own line", "eV": {"r²SCAN": 0.98, "HSE06": 1.14, "PBEsol": 0.79}, "initial-state_part_in_r²SCAN_eV": 0.0, "final-state_part_in_r²SCAN_eV": 0.98}, {"from": "free Sn(OMe)4's O bonded to C and Sn", "eV": {"r²SCAN": -3.13, "HSE06": -3.15, "PBEsol": -3.17}, "initial-state_part_in_r²SCAN_eV": -1.95, "final-state_part_in_r²SCAN_eV": -1.18}], "in_r²SCAN": {"bader_charge_without_and_with_the_hole_e": [-1.21, -0.72], "species'_gain_of_bader_electrons_with_the_hole": 0.22, "range_of_the_like_atoms'_initial-state_shifts_from_this_one_eV": [0.0, 0.19], "correction_for_the_hole's_images_already_included_eV": 3.36}}, {"line": "O 1s", "atom": "O5", "which_is": "surface O bonded to H and Zn, and to Sn of the species", "atoms_like_it_with_itself": 1, "bond_lengths_ang": {"H": [0.97], "Zn": [2.04], "species Sn": [2.09]}, "height_over_the_clean_face's_outermost_heavy_atom_ang": 0.7, "binding_energy_eV": {"r²SCAN": 535.27, "HSE06": 535.27, "PBEsol": 535.2}, "shifts": [{"from": "the substrate's own line", "eV": {"r²SCAN": 1.99, "HSE06": 2.16, "PBEsol": 1.68}, "initial-state_part_in_r²SCAN_eV": 0.93, "final-state_part_in_r²SCAN_eV": 1.06}], "in_r²SCAN": {"bader_charge_without_and_with_the_hole_e": [-1.28, -0.82], "correction_for_the_hole's_images_already_included_eV": 3.18}}, {"line": "Zn 2p3/2", "atom": "Zn6", "which_is": "surface Zn bonded to 3 O, and to O of the species", "atoms_like_it_with_itself": 1, "bond_lengths_ang": {"O": [1.97, 1.97, 2.01], "species O": [2.01]}, "height_over_the_clean_face's_outermost_heavy_atom_ang": -1.3, "binding_energy_eV": {"r²SCAN": 1024.38, "HSE06": 1024.44, "PBEsol": 1024.3}, "shifts": [{"from": "the substrate's own line", "eV": {"r²SCAN": 0.31, "HSE06": 0.38, "PBEsol": 0.21}, "initial-state_part_in_r²SCAN_eV": 0.13, "final-state_part_in_r²SCAN_eV": 0.18}], "in_r²SCAN": {"bader_charge_without_and_with_the_hole_e": [1.3, 1.88], "correction_for_the_hole's_images_already_included_eV": 2.97}}, {"line": "O 1s", "atom": "O7", "which_is": "surface O bonded to 2 Zn, and to Sn of the species", "atoms_like_it_with_itself": 1, "bond_lengths_ang": {"Zn": [1.99, 2.19], "species Sn": [1.95]}, "height_over_the_clean_face's_outermost_heavy_atom_ang": 0.2, "binding_energy_eV": {"r²SCAN": 532.75, "HSE06": 532.69, "PBEsol": 532.91}, "shifts": [{"from": "the substrate's own line", "eV": {"r²SCAN": -0.53, "HSE06": -0.43, "PBEsol": -0.61}, "initial-state_part_in_r²SCAN_eV": -0.59, "final-state_part_in_r²SCAN_eV": 0.06}], "in_r²SCAN": {"bader_charge_without_and_with_the_hole_e": [-1.25, -0.78], "correction_for_the_hole's_images_already_included_eV": 3.14}}, {"line": "Zn 2p3/2", "atom": "Zn8", "which_is": "surface Zn bonded to 4 O", "atoms_like_it_with_itself": 1, "bond_lengths_ang": {"O": [1.95, 1.96, 2.0, 2.13]}, "height_over_the_clean_face's_outermost_heavy_atom_ang": -1.3, "binding_energy_eV": {"r²SCAN": 1024.76, "HSE06": 1024.84, "PBEsol": 1024.66}, "shifts": [{"from": "the substrate's own line", "eV": {"r²SCAN": 0.69, "HSE06": 0.78, "PBEsol": 0.57}, "initial-state_part_in_r²SCAN_eV": 0.52, "final-state_part_in_r²SCAN_eV": 0.17}], "in_r²SCAN": {"bader_charge_without_and_with_the_hole_e": [1.29, 1.85], "correction_for_the_hole's_images_already_included_eV": 2.94}}], "agreement_of_the_functionals": {"shifts_whose_sign_they_agree_on": 10, "shifts_whose_sign_they_disagree_on": 0, "their_mean_span": "0.20 eV, or 11% of the shifts' mean size"}, "clean_face's_top_atoms'_binding_energies_in_r²SCAN_eV": ["O bonded to H and 3 Zn, 0.0 Å deep: 534.63", "Zn bonded to 5 O, 1.1 Å deep: 1024.53", "Zn bonded to 4 O, 1.4 Å deep: 1024.38", "O bonded to 4 Zn, 1.7 Å deep: 533.29", "O bonded to 4 Zn, 2.1 Å deep: 533.06"], "structure": {"about": "In Å, with z along the outward normal. The atoms with lines are numbered, and the rest of the species and the slab's nearest atoms follow.", "cell_ang": [[11.174, 0.0, 0.0], [-5.587, 9.677, 0.0], [0.0, 0.0, 26.0]], "atoms": ["Sn1 0.00 0.00 0.00", "O2 1.81 -0.81 -0.64", "C3 -2.28 1.78 0.63", "O4 -1.97 0.46 0.29", "O5 -0.86 -1.77 -0.70", "Zn6 1.89 -0.46 -2.62", "O7 0.37 1.49 -1.20", "Zn8 1.79 -3.84 -2.69", "C -0.28 0.00 2.96", "O 0.61 -0.10 1.87", "H -0.15 0.95 3.49", "H -0.07 -0.81 3.67", "H -1.33 -0.08 2.66", "C 2.32 -1.98 -0.03", "H 3.37 -2.12 -0.34", "H 2.28 -1.89 1.06", "H 1.76 -2.88 -0.32", "H -2.26 2.46 -0.24", "H -1.59 2.21 1.38", "H -3.29 1.82 1.06", "H -1.77 -1.71 -0.39", "O -0.02 -3.57 -3.38", "O 2.87 -5.41 -3.17", "O 2.81 1.23 -3.09", "O 0.05 -0.46 -3.33", "Zn -0.88 1.22 -2.73", "O 2.81 -2.18 -3.12", "Zn -0.97 -2.01 -2.73", "O 0.79 -5.21 -1.40", "Zn 1.64 2.78 -2.43", "H 0.67 -8.50 -0.43", "H 0.70 -5.11 -0.45", "O 0.00 2.78 -3.52", "Zn 4.75 -2.08 -2.74", "Zn 1.71 -6.96 -2.50", "H 6.17 -2.04 -0.41", "H 0.55 4.22 -0.46", "O 0.71 4.41 -1.39", "Zn -0.84 -5.24 -2.72", "O 0.71 -8.49 -1.39", "Zn 2.82 -5.34 -5.17", "O 6.30 -2.05 -1.36", "Zn 2.80 1.18 -5.11", "O 1.89 -3.71 -5.82"]}, "run_times": ["the ground state of a slab in VASP, in PBEsol and then r²SCAN and then HSE06, with its answer to a field (129 atoms): 2,142 s on 16 vCPUs (AMD EPYC).", "a core hole of a slab in VASP, in PBEsol and then r²SCAN and then HSE06, 8 runs (129 atoms): 1,061 to 2,104 s each on 16 vCPUs (AMD EPYC, Intel Xeon)."]}